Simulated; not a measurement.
{"formula": "RbK(OH)2", "space_group": "I4/m", "property": "relaxed structure and formation energy", "method": {"name": "r²SCAN", "program": "dft", "known_error": "On oxides and halides in our tests, it missed measured formation enthalpies by 0.07 eV per atom and volumes by 1% on average. Its competing phases and elements may have used any of our builds. Put on one zero, their energies agreed within 0.13 meV per atom in nine of ten, but about one magnetic run in fifty ended in another state."}, "notes": ["A learned potential took the relaxation's first steps, and DFT finished it. No distortion of lower symmetry was looked for, except any that an order of spins or orbitals brings, so the crystal may be unstable against one.", "The hull is built from a list of measured and predicted phases of these elements, in the same method. Most of those were relaxed by a learned potential and then loosely by DFT, which in a few left the potential's cell as it was.", "The formation energy leaves out zero-point energy, which matters with so much hydrogen.", "The formation energy is relative to bcc Rb, bcc K, O₂ molecules and H₂ molecules.", "Our list of phases has no other structure of this formula, so none was compared.", "The gap in r²SCAN is typically 20 to 30% too narrow, by our tests."], "structure": {"cell": {"a": 6.761, "c": 7.449}, "sites": [["Rb", "4e", 0, 0, 0.2168], ["K", "4d", 0, 0.5, 0.25], ["O", "8h", 0.2207, 0.3187, 0], ["H", "8h", 0.2756, 0.6428, 0]], "relaxed_in": "r²SCAN", "before_relaxation": {"source": "a calculated one, made by putting other elements into a structure from the Materials Project or the Crystallography Open Database and relaxing it with the learned potential PET-OMat", "space_group": "I4/m", "cell": {"a": 6.863, "c": 7.631}, "sites": [["Rb", "4e", 0, 0, 0.2141], ["K", "4d", 0, 0.5, 0.25], ["O", "8h", 0.2166, 0.3219, 0], ["H", "8h", 0.2792, 0.6473, 0]]}}, "values": {"formation_energy_eV_per_atom": -1.397, "energy_above_hull_meV_per_atom": 27, "cohesive_energy_eV_per_atom": 3.39, "band_gap_eV": 4.77, "gap_is_direct": true, "least_direct_gap_eV": 4.77, "density_g_per_cm3": 3.09, "volume_Å3_per_atom": 14.19, "magnetic_order": "none", "dimensions_of_bonding": 3, "is_polar": false, "nearest_neighbours_Å": {"O–H": 0.97, "K–O": 2.68, "Rb–O": 3.08}, "neighbours": {"Rb": "8 O (4 at 3.08 and 4 at 3.09 Å)", "K": "8 O (4 at 2.68 and 4 at 3.42 Å)", "O": "1 H at 0.97 Å, 4 K (2 at 2.68 and 2 at 3.42 Å, the nearest two 88° apart) and 4 Rb (2 at 3.08 and 2 at 3.09 Å)", "H": "1 O at 0.97 Å, facing 1 O at 2.22 Å (O–H···O 172°)"}, "shortest_distances_of_other_pairs_Å": {"Rb–Rb": 3.23, "Rb–K": 3.39, "K–K": 3.72}, "lowest_mixture_of_other_formulas": [{"formula": "KOH", "space_group": "P2_1/c", "share_of_atoms": 0.5, "formation_energy_eV_per_atom": -1.441, "structure_is_from": "the Materials Project"}, {"formula": "RbOH", "space_group": "Cmc2_1", "share_of_atoms": 0.5, "formation_energy_eV_per_atom": -1.408, "structure_is_from": "the Materials Project"}], "energy_above_that_mixture_meV_per_atom": 27}, "notes_on_the_results": {"notes": ["No moments survive from a start with parallel spins.", "The band gap is direct, at Γ. The valence bands are as high at a point near k = (0, 0, 0.17), to within 0.01 eV. Here k is in the reciprocal axes of the conventional cell."]}, "run_times": {"relaxation_and_ground_state": ["The learned potential PET-MAD, first guess at the structure, which DFT may not use (12 atoms): 15 s on 4 vCPUs (AMD EPYC).", "r²SCAN single point, 2 runs (12 atoms): 7 s (6×6×6 k-mesh) and 11 s (4×4×4 k-mesh, spin-polarised) on 4 vCPUs.", "r²SCAN relaxation (12 atoms, 4×4×4 k-mesh, 6 steps): 9 s on 4 vCPUs (Intel Xeon).", "r²SCAN single point with band energies, 2 runs (12 atoms, 4×4×4 k-mesh): 4 s (bands at 9 k-points) and 10 s (bands at 54 k-points) on 4 vCPUs.", "Together these used 3.7 vCPU-minutes."]}}